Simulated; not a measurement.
{"property": "adsorption energy", "adsorbate": "SiH2", "adsorbate_name": "silylene", "adsorbate_formula": "H2Si", "surface": "bare RuAl(110)", "series": ["Adsorption of SiHx on bare RuAl(110), changing the number of H", "Adsorption of SiH2 on bare silicides and aluminides, changing the compound"], "definition": "The energy of the slab with one adsorbate, less those of the relaxed clean slab and the free adsorbate, so that a negative one means binding. It has no zero-point, thermal or spin–orbit term.", "method": "Plane-wave PAW DFT, with a dipole correction and Gaussian smearing of 0.2 eV, extrapolated to none. r²SCAN+rVV10 relaxed the slabs at a cutoff of 570 eV with a shifted 2×2 mesh, and their energies are single points with a Γ-centred 3×3 mesh. rev-vdW-DF2, vdW-DF2 and RPBE each relaxed the lowest structure and its references again, with no search of its own (so a looser form may be lower in it) and with the slab scaled to its own lattice, at 510 eV (570 for vdW-DF2). The free adsorbate is in a box, at Γ with 0.01 eV of smearing. The DFT code's cutoffs are the middle of a smooth edge, and its single points have its search for lower electronic states. The slab's runs have no spin, though r²SCAN+rVV10 would lower the clean one's free energy at this smearing by 0.04 eV by making it magnetic, which is probably an artefact.", "slab": "The slab was cut from the bulk crystal, with 4 atomic layers. The lowest 2 are held at the bulk's places. Its cell has 32 Ru and 32 Al, and one adsorbate on one side, which is 1.00 per nm².", "search": "The learned potential PET-MAD with D3 and another learned potential proposed poses from 208 starts and 24 further moves. DFT took a few steps in 12 trials, and went on to relax 4. The search was for the whole molecule, and didn't look for its reactions, whose products may lie much lower. Starts were put in contact, so a barrier may lie between the gas and a structure here.", "known_errors": "Against 21 measured energies of atoms, CH₃, CO and NO on late transition metals, most at a higher coverage than ours, r²SCAN+rVV10 failed our check. It missed them by 0.55 eV on average (23% of their mean), always binding too strongly, and changes between like cases by 0.14 eV (38%). The other methods' errors in the energies were 20% in rev-vdW-DF2, 8% in vdW-DF2 and 8% in RPBE. For CO and NO alone r²SCAN+rVV10's error was 51%, and it put CO on another site on 4 of 5 metals where it is measured on top. None of those adsorbates had Si. Against the RPA on its own structures, on Cu, Ru, Mo and TiN, r²SCAN+rVV10 bound molecules more strongly by 0.42 eV on average (44%, in 38 cases), and atoms and radicals by 0.45 eV (12%, in 17). rev-vdW-DF2 did so by 21% and 13%. In 70 random cases, two searches that were at least as thorough as this one differed by over 0.05 eV in five (by up to 1.2 eV, or about 50%), and in a sixth only one of them found a minimum with the molecule whole. So a lower structure is missed in a few per cent or more. In 25 cases, 1.3 to 2 times the area moved the energy by 0.02 eV on average (1%), and 0.19 at most. On ten metallic faces two more held layers moved CO's and O's energies by 0.06 eV on average (2%), and by 0.13 at most.", "adsorption_energy_eV": {"r²SCAN+rVV10": -4.34, "rev-vdW-DF2": -3.92, "vdW-DF2": -3.02, "RPBE": -3.49}, "agreement": "The 4 functionals agree on the sign. They span 1.32 eV, or 30% of r²SCAN+rVV10's value.", "lower_product_from_another_start": {"about": "So in r²SCAN+rVV10 the whole adsorbate is at best metastable. The barrier to this wasn't calculated and may be high, and other products may lie lower.", "binding": "It is split into SiH (bonded to the surface's Ru) and H (bonded to the surface's Ru). Within the adsorbate 1 Si–H bond opened.", "energy_from_the_same_zero_eV": {"r²SCAN+rVV10": -5.26, "rev-vdW-DF2": -4.71, "vdW-DF2": -3.42, "RPBE": -4.23}}, "in_r²SCAN+rVV10": {"geometry": {"about": "A bond here is a distance within 0.4 Å of the sum of two covalent radii, or 0.3 Å with H.", "binding": "Its Si is bonded to 2 Ru of the surface.", "bonds_to_the_surface": {"adsorbate Si (which had bonds to 2 H) to surface Ru": {"ang": [2.39, 2.4], "bond_index_ICOBI": [0.62, 0.62]}}, "height_of_its_lowest_Si_over_the_outermost_Al_and_Ru_ang": 1.88, "its_most_changed_bonds_free_and_adsorbed_ang": {"Si–H": [[1.523, 1.501], [1.523, 1.501]]}, "angles_free_and_adsorbed_deg": {"at its bonded Si": [[90.8], [103.1]]}, "largest_move_in_the_slab_but_for_H_ang": {"Ru": 0.1}, "shortest_distance_to_its_periodic_images_ang": 8.48}, "parts_of_the_energy_eV": {"straining_the_slab": 0.11, "straining_the_adsorbate": 0.1, "joining_the_two_in_those_shapes": -4.55}, "rVV10's_term_within_the_whole_eV": -0.2, "bader_charges_e": {"net_on_the_adsorbate's_atoms": 0.25, "at_its_closest_bonds_before_and_after": {"adsorbate Si (which had bonds to 2 H)": [1.39, 1.62], "surface Ru": [-1.84, -1.92]}}, "dipole_of_the_free_adsorbate_debye": 0.19, "work_function_clean_and_covered_eV": [4.82, 4.99], "d_band_centre_of_the_clean_site_from_the_fermi_level_eV": {"Ru": -0.92}, "vibrations": {"about": "Harmonic and unscaled. The slab is fixed but for atoms bonded to the adsorbate (unless 6.5 or more times as heavy as their partner), so some modes are partly the slab's. The zero-point change is with all of it fixed. The adsorbed list has only modes with over 12% of their kinetic energy on the adsorbate. Modes against the surface are rough, and those under 100 cm⁻¹ aren't listed.", "free_per_cm": [2041, 2038, 1010], "adsorbed_per_cm": [2104, 2095, 973, 516, 434, 352, 350, 251, 137, 111, 109], "change_of_zero_point_energy_on_adsorption_eV": 0.12}, "structure": {"about": "In Å, from the slab's nearest atom, with z along the outward normal.", "cell_ang": [[11.907, 0.0, 0.0], [-5.954, 8.42, 0.0], [0.0, 0.0, 23.0]], "adsorbate": ["Si -1.56 0.01 1.81", "H -1.55 1.18 2.75", "H -1.58 -1.17 2.75"], "nearest_atoms_of_the_slab": ["Ru 0.00 0.00 0.00", "Ru -3.12 0.00 0.00", "Al -1.56 2.08 -0.08", "Al -1.56 -2.07 -0.08", "Al -1.56 0.00 -2.12", "Al 1.42 2.15 -0.06", "Al -4.54 2.16 -0.06", "Al 1.42 -2.15 -0.06", "Al -4.54 -2.15 -0.06", "Ru -0.10 4.21 -0.07"]}}, "as_the_other_functionals_relaxed_it": {"rev-vdW-DF2": {"lattice_longer_by_percent": 0.5, "bond_from_its_Si_to_Ru_ang": 2.41}, "vdW-DF2": {"lattice_longer_by_percent": 2.7, "bond_from_its_Si_to_Ru_ang": 2.46}, "RPBE": {"lattice_longer_by_percent": 1.5, "bond_from_its_Si_to_Ru_ang": 2.42}}, "orbital_levels_from_the_vacuum_eV": {"about": "An empty level within 1.2 eV of the vacuum is left out.", "r²SCAN+rVV10": {"free_adsorbate": {"highest_filled": -6.02, "lowest_empty": -3.78}}}, "runs_below": "They are those on the slab with its adsorbate, and any that ran out of memory. The references' had like inputs, and are left out with their warnings. The first steps were stopped after six on purpose, which the DFT code can call a failure.", "run_times": ["relaxations with a learned potential, and not DFT (67 atoms): 21 s on one shared H100.", "search for poses with the learned potential PET-MAD-S 1.6.0 and D3 (67 atoms): 380 s on 16 vCPUs (AMD EPYC).", "r²SCAN+rVV10 first steps from several poses in the DFT code, 4 runs (67 atoms): 152 to 901 s each on 8 vCPUs (AMD EPYC, Intel Xeon).", "r²SCAN+rVV10 relaxation, 3 runs (67 atoms): 89 to 160 s each on 8 vCPUs (AMD EPYC, Intel Xeon).", "r²SCAN+rVV10 forces at displaced structures, for vibrations, in the DFT code (67 atoms): 1,025 s on 8 vCPUs (AMD EPYC).", "r²SCAN+rVV10 single point, 2 runs (67 atoms): 290 to 434 s each on 8 vCPUs (AMD EPYC, Intel Xeon).", "rev-vdW-DF2 relaxation, 2 runs (67 atoms): 64 to 68 s each on 8 vCPUs (AMD EPYC).", "rev-vdW-DF2 single point, 2 runs (67 atoms): 50 to 92 s each on 8 vCPUs (AMD EPYC, Intel Xeon).", "vdW-DF2 relaxation, 2 runs (67 atoms): 79 to 87 s each on 8 vCPUs (AMD EPYC, Intel Xeon).", "vdW-DF2 single point, 2 runs (67 atoms): 54 to 60 s each on 8 vCPUs (AMD EPYC, Intel Xeon).", "RPBE relaxation, 2 runs (67 atoms): 36 to 51 s each on 8 vCPUs (AMD EPYC).", "RPBE single point, 2 runs (67 atoms): 36 to 50 s each on 8 vCPUs (AMD EPYC)."]}